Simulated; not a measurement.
{"formula": "C12H10Br4", "space_group": "P-1", "property": "refractive index and optical absorption", "method": {"name": "r²SCAN+rVV10 by independent particles, moved to HSE06's gap, without excitons, local fields, phonons or spin–orbit coupling", "program": "dft", "known_error": "In our tests on three crystals of molecules or rare-gas atoms the refractive index was 6 to 9% too high, partly because their relaxed cells are denser than the measured ones."}, "notes": ["Local fields, which are strong in a molecule or a molecular ion, would lower the index most along its bonds, and can halve the birefringence.", "The onsets rest on HSE06's gap, which is too narrow in such crystals, and leave out excitons, which lower a real edge and so take back much of that error, or reverse it. In our two tests, that gap lay 0.3 and 0.4 eV above the measured edge of absorption.", "Coordinates of k are in the reciprocal axes of the conventional cell.", "The remaining notes are on the crystal's structure and ground state.", "In a crystal of molecules, the gap in r²SCAN+rVV10 was typically 35 to 45% narrower than by G₀W₀ in our tests."], "structure": {"cell": {"a": 6.866, "b": 8.389, "c": 11.774, "alpha": 94.15, "beta": 91.83, "gamma": 110.83}, "sites": [["C", "2i", 0.0074, 0.2395, 0.0314], ["C", "2i", 0.0342, 0.87, 0.6187], ["C", "2i", 0.0358, 0.6972, 0.6544], ["C", "2i", 0.0577, 0.3399, 0.2319], ["C", "2i", 0.0476, 0.7842, 0.8569], ["C", "2i", 0.0858, 0.9942, 0.726], ["C", "2i", 0.1684, 0.3893, 0.0092], ["C", "2i", 0.2178, 0.488, 0.2096], ["C", "2i", 0.2138, 0.939, 0.8155], ["C", "2i", 0.2731, 0.5121, 0.0978], ["C", "2i", 0.2612, 0.7085, 0.6817], ["C", "2i", 0.377, 0.8745, 0.7609], ["H", "2i", 0.0411, 0.4065, 0.4115], ["H", "2i", 0.056, 0.007, 0.235], ["H", "2i", 0.0767, 0.8556, 0.0377], ["H", "2i", 0.1183, 0.1445, 0.4198], ["H", "2i", 0.1496, 0.9159, 0.5553], ["H", "2i", 0.2103, 0.4108, 0.9221], ["H", "2i", 0.2569, 0.5998, 0.7277], ["H", "2i", 0.2989, 0.5839, 0.2785], ["H", "2i", 0.2879, 0.0395, 0.8837], ["H", "2i", 0.3976, 0.6281, 0.0796], ["Br", "2i", 0.2014, 0.2363, 0.6887], ["Br", "2i", 0.4041, 0.674, 0.5458], ["Br", "2i", 0.4185, 0.944, 0.3143], ["Br", "2i", 0.4634, 0.1842, 0.117]], "relaxed_in": "r²SCAN+rVV10", "starting_structure": "a measured one from the Crystallography Open Database"}, "values": {"refractive_index_at_long_wavelengths": 1.84, "electronic_permittivity": 3.38, "refractive_index_at_589_nm": 1.88, "refractive_index_at_589_nm_by_polarisation": {"at 23° from a": 1.76, "at 45° from c": 1.86, "at 46° from c": 2.0}, "birefringence_at_long_wavelengths": 0.216, "birefringence_at_589_nm": 0.243, "abbe_number": 28, "onset_of_direct_absorption_at_1_per_μm_eV": 4.57, "onset_above_band_gap_eV": 0.1, "onset_of_direct_absorption_at_10_per_μm_eV": 4.82, "direct_absorption_at_589_nm_per_μm": 0, "efficiency_of_an_ideal_solar_cell_0.5_μm_thick_by_direct_absorption_percent": 0.0}, "ground_state": {"method": "r²SCAN+rVV10", "program": "dft", "energy_above_hull_meV_per_atom": 149, "magnetic_order": "none"}, "notes_on_the_results": {"notes": ["Every transition is moved up by 0.85 eV, which makes the least direct gap 4.56 eV, as in HSE06. The band gap in HSE06 is 4.48 eV, and without phonons nothing is absorbed between the two.", "The transition across r²SCAN+rVV10's least direct gap, at the zone-boundary point k = (0, 0, 0.5), is forbidden or nearly so: its Kane energy 2|p|²/m is under 0.01 eV. The first transition at that point whose mean Kane energy is 1 eV or more lies 0.68 eV higher.", "Some polarisation reaches 1 per μm at 4.56 eV, and at 4.85 eV all of them do, a spread of 0.28 eV. The first polarisation lies at 45° from a and the last at 42° from c, 89° apart.", "Up to 12 eV, the mean ε₂, smoothed by 0.1 eV, has peaks of 2.7 at 5.8 eV and 3.6 at 9.9 eV."]}, "run_times": {"this_property": ["HSE06 single point with band energies (52 atoms, 12 k-points, bands at 8 k-points): 41 s on 32 vCPUs (Intel Xeon).", "r²SCAN+rVV10 single point with independent-particle optics (52 atoms, 30 k-points, 228 bands, k·p interpolation between the k-points): 34 s on 16 vCPUs (AMD EPYC).", "r²SCAN+rVV10 single point with independent-particle optics (52 atoms, 30 k-points, 1 k-point for the optics, 84 empty bands): 34 s on 16 vCPUs (AMD EPYC).", "Together these used 40 vCPU-minutes."]}}